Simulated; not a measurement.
{"formula": "CaF2", "space_group": "Fm-3m", "property": "relaxed structure and ground state", "method": {"name": "r²SCAN+D4", "program": "dft", "in_general": "The crystal is relaxed with density functional theory in a plane-wave PAW code, using r²SCAN+D4, with spin. That is r²SCAN, a meta-GGA functional, with the D4 correction for dispersion forces. DFT starts from a learned potential's guess (PET-MAD or PET-OMat) where that lies near the starting structure, and from the starting structure too where the guess goes far. A few collinear magnetic orders are tried wherever a moment survives, and the relaxation keeps the starting symmetry unless such an order lowers it. All this is at 0 K, for perfectly ordered crystals, without zero-point energy, spin–orbit coupling or a Hubbard U. D4 adds an attraction between pairs of atoms, whose strength goes by their elements, their numbers of neighbours and their estimated charges, and a term for triples. For many elements the pairs' strength can change abruptly with the number of neighbours, which put steps of up to 40 meV per atom in the energies of their measured crystals as we scaled the cells. Such steps turned up with Be, Na, Mg, K, Ca, Cr, Mn, Fe, Co, Ni, Rb, Sr, Tc, Ru, Pd, In, Sn, Cs, Ba, Eu, Re, Os, Tl and Pb, though seldom with some of them. Smaller ones, of up to about 7 meV per atom, also turned up with some of the other elements, most often Mo and W."}, "notes": ["The dispersion term of r²SCAN+D4 can change abruptly with an atom's number of neighbours. As we scaled measured crystals' cells, this put steps of up to 25 meV per atom in the energies of some with Ca. We didn't check this crystal or its elements' references for such a step. One could make its cell and energy wrong."], "values": {"volume_Å3_per_atom": 13.33, "density_g_per_cm3": 3.24, "formation_energy_eV_per_atom": -4.267, "band_gap_eV": 8.07, "least_direct_gap_eV": 8.33, "magnetic_order": "none"}, "structure": {"cell": {"a": 5.429}, "sites": [["Ca", "4a", 0, 0, 0], ["F", "8c", 0.25, 0.25, 0.25]], "relaxed_in": "r²SCAN+D4", "starting_structure": "a measured one from the Crystallography Open Database", "before_relaxation": {"space_group": "Fm-3m", "cell": {"a": 5.463}, "sites": [["Ca", "4a", 0, 0, 0], ["F", "8c", 0.25, 0.25, 0.25]]}}, "measured": ["Measured at 298 K: a = 5.463 Å (Schreyer et al., Journal of Applied Crystallography, 2014; COD 2300449). The relaxed volume is 1.9% smaller."], "notes_on_the_results": {"notes": ["Relaxed CaF₂: space group Fm-3m, 3 atoms in the primitive cell, 13.33 Å³ per atom, 3.24 g/cm³", "Neighbours: Ca has 8 F at 2.35 Å [CaF₈ cube]. F has 4 Ca at 2.35 Å. The shortest Ca–Ca distance is 3.84 Å.", "Formation energy: −4.267 eV per atom, from fcc Ca (space group Fm-3m) and F₂ molecules.", "Magnetism: no moments survive from a start with parallel spins.", "Band gap (r²SCAN+D4): 8.07 eV, indirect, from X to Γ. The least direct gap is 8.33 eV, at Γ."]}, "run_times": {"this_calculation": ["r²SCAN+D4 single point, 2 runs (3 atoms): 2 s (1,024 k-points) and 3 s (6×6×6 k-mesh, spin-polarised) on 4 vCPUs (Intel Xeon).", "r²SCAN+D4 relaxation (3 atoms, 6×6×6 k-mesh, 4 steps): 3 s on 4 vCPUs (Intel Xeon).", "r²SCAN+D4 single point with band energies, 2 runs (3 atoms, 6×6×6 k-mesh): 2 s (bands at 12 k-points) and 4 s (bands at 68 k-points) on 4 vCPUs (Intel Xeon).", "Together these used 56 vCPU-seconds."]}}